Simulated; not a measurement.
{"formula": "ZnPdF5", "space_group": "C2/c", "property": "electric field gradients and quadrupole couplings", "method": {"name": "r²SCAN", "program": "dft", "known_error": "In our tests on 74 crystals, none a known magnet or with a U, 83 quadrupole couplings lay typically 10% from the measured ones, but small ones can be far off, and in four salts with nearly degenerate d orbitals Fe's Mössbauer splittings were mostly 1.6 to 3 times too large."}, "notes": ["The gradients are for atoms at rest. Vzz is the tensor's principal value of largest size. A coupling is the size of eQVzz/h, for the isotope's tabulated quadrupole moment Q (Stone, IAEA, INDC(NDS)-0833, 2021). A site's number counts its element's sites in the structure's order.", "The gradients are those of the magnetic state, whose order, uneven filling of the orbitals or slight distortion can give a site a gradient or an asymmetry that the structure's symmetry forbids. Where it makes a site's atoms differ, the largest is given. An NQR line leaves out the hyperfine field of that order, which would split it.", "The remaining notes are on the crystal's structure and ground state.", "r²SCAN can choose the wrong magnetic order, or give one to a crystal that really has none."], "caution": "The crystal's structure or ground state is in some doubt; see the notes after the results.", "structure": {"cell": {"a": 8.076, "b": 6.498, "c": 8.083, "beta": 115.07}, "sites": [["Zn", "4e", 0, 0.1062, 0.25], ["Pd", "4c", 0.25, 0.25, 0], ["F", "4e", 0, 0.7865, 0.25], ["F", "8f", 0.1148, 0.2985, 0.1477], ["F", "8f", 0.1994, 0.0442, 0.4941]], "relaxed_in": "r²SCAN", "starting_structure": "a calculated one from the Alexandria database"}, "values": {"sites": {"Zn": {"Vzz_1e21_V_per_m2": -2.87, "asymmetry": 0.76, "Vzz_axis": "at 75° to its shortest bond (to F)", "isotope": "67Zn", "quadrupole_coupling_size_MHz": 8.48, "highest_NQR_line_MHz": 2.33}, "Pd": {"Vzz_1e21_V_per_m2": null}, "F1": {"Vzz_1e21_V_per_m2": 14.3, "asymmetry": 0.71}, "F2": {"Vzz_1e21_V_per_m2": 17.9, "asymmetry": 0.4}, "F3": {"Vzz_1e21_V_per_m2": 15.6, "asymmetry": 0.53}}}, "ground_state": {"method": "r²SCAN", "program": "dft", "energy_above_hull_meV_per_atom": 70, "magnetic_order": "antiferromagnetic"}, "notes_on_the_results": {"notes": ["In 10²¹ V/m², Vzz comes out as −12.4 (asymmetry 0.23) at Pd. That isn't given as a value, since it's what is left of large parts that cancel, on which our codes have disagreed.", "The remaining notes are on the crystal's structure and ground state.", "Another structure of this formula, one built by analogy with a form of ZnNiF₅, in space group P-1, lies 10 meV per atom below the crystal.", "Without a U, the gap in r²SCAN of a compound with moments on an open d shell can be several times too narrow."]}, "run_times": {"this_property": ["r²SCAN single point with electric field gradients (14 atoms, 192 k-points, spin-polarised): 31 s on 16 vCPUs (AMD EPYC)."]}}